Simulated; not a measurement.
{"material": "AlAs/Ge on GaAs(110)", "family": "junctions between semiconductors of different families", "design": {"substrate": "GaAs", "face": "110", "first": "AlAs", "second": "Ge"}, "junction": "AlAs/Ge on GaAs(110)", "substrate": "GaAs", "face": "110", "method": "VASP. Each layer is strained to the substrate's lattice and relaxed in r²SCAN+rVV10. Its band edges are HSE06's, plus the shift that spin–orbit coupling gives the valence edge in r²SCAN. A superlattice of the two, relaxed in r²SCAN, lines them up. An alloy's conduction edge is the centre of its lowest unfolded valley.", "check_against_measurements": {"summary": "Against 14 measured junctions between families, the barrier for holes missed by 0.38 eV on average and by up to 0.75. Ten have germanium or its tin alloy as one side, six of them from one laboratory, and all ten steps came out too large in size. Only two join a III–V to a II–VI, and both came out about 0.2 eV too small. The other two, with silicon and copper chloride, came out 0.6 eV too small, and silicon-rich layers were left out of these rules after that was seen. Ten were measured on (001), where the offset depends on the interface's make-up, and all were calculated on (110). Barriers for electrons missed by 0.34 on average, their changes were no better than predicting none, and the gaps weren't scored.", "properties": {"barrier for holes": {"bar": "missed, with values 0.38 eV off on average against a bar of 0.34, though its error in a change is 0.17 where predicting no change has 0.49", "least_change_taken_as_resolved": "0.65 eV"}}, "failed": {"barrier for electrons": "an error in a change of 0.34 eV, against a bar of 0.17 and 0.33 for predicting no change"}}, "limits": "The atoms are at rest and the interfaces abrupt. Each layer is taken as coherent and uniform, whether or not it could be grown so. This method's gaps are mostly too small, by up to about 0.3 eV in cubic III–V compounds, 0.5 in cubic II–VI ones and 0.9 in ZnO, so it can close a narrow gap that is really open. Real interfaces between families mix and dope each other, which is left out.", "definition": "A barrier is the step in energy that a carrier meets in passing from the first layer into the second, as the mean of the superlattice's two interfaces. For electrons it is the second layer's conduction edge less the first's, and for holes the first layer's valence edge less the second's.", "barriers_eV": {"HSE06": {"electrons": 0.0, "holes": -1.257}, "HSE06 with spin–orbit coupling": {"electrons": 0.0, "holes": -1.258}}, "alignment_as_calculated": "of type II, with electrons in the first layer and holes in the second, whose edges lie 0.71 eV apart, though its smaller barrier is near enough to zero for the method's error to change the type", "first_layer": {"material": "AlAs", "cell": "four atoms", "unstrained_a_by_Vegards_law_A": 5.665, "mean_strain_in_plane_percent": -0.25, "strain_along_growth_axis_percent": 0.19, "mean_tensile_stress_in_plane_GPa": -0.4, "mean_bond_lengths_A": {"Al–As": 2.451}, "band_gap_eV": {"HSE06": 2.063, "HSE06 with spin–orbit coupling": 1.969}, "HSE06_valleys_above_conduction_edge_eV": {"X": [0.01, 0.01, -0.0], "Δ": [0.16, 0.16, 0.15], "L": [0.86, 0.86, 0.82, 0.82], "Γ": [0.85]}, "r2SCAN_splitting_of_top_two_valence_bands_eV": 0.02, "structure_before_relaxing": {"cell_A": [[3.996, 0.0, 0.0], [0.0, 5.651, 0.0], [0.0, 0.0, 4.012]], "symbols": ["Al", "As", "Al", "As"], "positions_A": [[0.0, 0.0, 1.003], [0.0, 1.413, 3.009], [1.998, 2.826, 3.009], [1.998, 4.238, 1.003]]}, "structure_after_relaxing": {"cell_A": [[3.996, 0.0, 0.0], [0.0, 5.651, 0.0], [0.0, 0.0, 4.013]], "symbols": ["Al", "As", "Al", "As"], "positions_A": [[-0.0, 0.001, 1.003], [0.0, 1.411, 3.01], [1.998, 2.827, 3.01], [1.998, 4.237, 1.003]]}}, "second_layer": {"material": "Ge", "cell": "four atoms", "unstrained_a_by_Vegards_law_A": 5.65, "mean_strain_in_plane_percent": 0.02, "strain_along_growth_axis_percent": 0.04, "mean_tensile_stress_in_plane_GPa": -0.0, "mean_bond_lengths_A": {"Ge–Ge": 2.447}, "band_gap_eV": {"HSE06": 0.806, "HSE06 with spin–orbit coupling": 0.711}, "HSE06_valleys_above_conduction_edge_eV": {"L": [0.0, 0.0, -0.0, -0.0], "Γ": [0.08], "Δ": [0.24, 0.24, 0.24], "X": [0.44, 0.44, 0.44]}, "r2SCAN_splitting_of_top_two_valence_bands_eV": 0.002, "structure_before_relaxing": {"cell_A": [[3.996, 0.0, 0.0], [0.0, 5.651, 0.0], [0.0, 0.0, 3.995]], "symbols": ["Ge", "Ge", "Ge", "Ge"], "positions_A": [[0.0, 0.0, 0.999], [0.0, 1.413, 2.996], [1.998, 2.826, 2.996], [1.998, 4.238, 0.999]]}, "structure_after_relaxing": {"cell_A": [[3.996, 0.0, 0.0], [0.0, 5.651, 0.0], [0.0, 0.0, 3.997]], "symbols": ["Ge", "Ge", "Ge", "Ge"], "positions_A": [[0.0, 0.0, 0.999], [-0.0, 1.413, 2.998], [1.998, 2.826, 2.998], [1.998, 4.238, 0.999]]}}, "superlattice_before_relaxing": {"cell_A": [[3.996, 0.0, 0.0], [0.0, 5.651, 0.0], [0.0, 0.0, 32.041]], "symbols": ["Al", "As", "Al", "As", "Al", "As", "Al", "As", "Al", "As", "Al", "As", "Al", "As", "Al", "As", "Ge", "Ge", "Ge", "Ge", "Ge", "Ge", "Ge", "Ge", "Ge", "Ge", "Ge", "Ge", "Ge", "Ge", "Ge", "Ge"], "positions_A": [[0.0, 0.001, 1.003], [0.0, 1.411, 3.01], [1.998, 2.827, 3.01], [1.998, 4.237, 1.003], [0.0, 0.001, 5.017], [0.0, 1.411, 7.023], [1.998, 2.827, 7.023], [1.998, 4.237, 5.017], [0.0, 0.001, 9.03], [0.0, 1.411, 11.037], [1.998, 2.827, 11.037], [1.998, 4.237, 9.03], [0.0, 0.001, 13.044], [0.0, 1.411, 15.05], [1.998, 2.827, 15.05], [1.998, 4.237, 13.044], [0.0, 0.0, 17.053], [0.0, 1.413, 19.051], [1.998, 2.826, 19.051], [1.998, 4.238, 17.053], [0.0, 0.0, 21.05], [0.0, 1.413, 23.048], [1.998, 2.826, 23.048], [1.998, 4.238, 21.05], [0.0, 0.0, 25.047], [0.0, 1.413, 27.045], [1.998, 2.826, 27.045], [1.998, 4.238, 25.047], [0.0, 0.0, 29.043], [0.0, 1.413, 31.042], [1.998, 2.826, 31.042], [1.998, 4.238, 29.043]]}, "superlattice_after_relaxing": {"cell_A": [[3.996, 0.0, 0.0], [0.0, 5.651, 0.0], [0.0, 0.0, 32.041]], "symbols": ["Al", "As", "Al", "As", "Al", "As", "Al", "As", "Al", "As", "Al", "As", "Al", "As", "Al", "As", "Ge", "Ge", "Ge", "Ge", "Ge", "Ge", "Ge", "Ge", "Ge", "Ge", "Ge", "Ge", "Ge", "Ge", "Ge", "Ge"], "positions_A": [[0.0, -0.042, 1.01], [0.0, 1.327, 3.042], [1.998, 2.736, 3.02], [1.998, 4.182, 1.031], [0.0, -0.08, 5.038], [0.0, 1.334, 7.035], [1.998, 2.748, 7.021], [1.998, 4.158, 5.018], [0.0, -0.078, 9.034], [-0.0, 1.333, 11.038], [1.998, 2.745, 11.017], [1.998, 4.159, 9.02], [-0.0, -0.09, 13.035], [-0.0, 1.356, 15.023], [1.998, 2.784, 15.044], [1.998, 4.153, 13.012], [0.0, 0.021, 17.096], [0.0, 1.512, 19.041], [1.998, 2.926, 19.054], [1.998, 4.262, 17.011], [0.0, 0.087, 21.037], [-0.0, 1.498, 23.038], [1.998, 2.912, 23.054], [1.998, 4.324, 21.057], [-0.0, 0.086, 25.039], [-0.0, 1.499, 27.037], [1.998, 2.913, 27.056], [1.998, 4.323, 25.054], [-0.0, 0.102, 29.04], [-0.0, 1.437, 31.084], [1.998, 2.847, 30.998], [1.998, 4.339, 29.052]]}, "run_times": ["r²SCAN+rVV10 relaxation of a strained layer in VASP, 2 runs (4 atoms): 49 to 121 s each on 16 vCPUs (AMD EPYC, Intel Xeon).", "r²SCAN and HSE06 levels of a strained layer in VASP, 2 runs (4 atoms): 58 to 413 s each on 16 vCPUs (AMD EPYC).", "r²SCAN levels of a strained layer, without and with spin–orbit coupling, in VASP, 2 runs (4 atoms): 23 to 45 s each on 16 vCPUs (AMD EPYC).", "r²SCAN relaxation of the superlattice in VASP (32 atoms): 496 s on 16 vCPUs (AMD EPYC)."]}